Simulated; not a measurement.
{"formula": "Sr2Ni(BO3)2", "space_group": "C2/m", "property": "band gap and magnetic moments under pressure", "method": {"name": "r²SCAN+U (U = 2.4 eV on Ni), from cells of slightly less and more volume with the shape and atoms relaxed, at 0 K", "program": "dft", "known_error": "In our tests of r²SCAN on nine mostly stiff crystals without moments, the gap's dE/d ln V was on average 1.0 eV from the measured one and its dE/dP 7 meV per GPa, though a soft crystal's error per GPa can be many times that, and those tests say nothing of a magnet's slopes."}, "notes": ["The remaining notes are on the crystal's structure and ground state.", "In our tests on oxides of divalent Mn or Ni, the gap in r²SCAN with a U was mostly too narrow, by up to 1.8 eV.", "r²SCAN+U can choose the wrong magnetic order, or give one to a crystal that really has none."], "caution": "Some of these results are doubtful; see the notes after them.", "structure": {"cell": {"a": 9.036, "b": 5.121, "c": 6.069, "beta": 118.04}, "sites": [["Sr", "4i", 0.2084, 0, 0.6859], ["Ni", "2a", 0, 0, 0], ["B", "4i", 0.4388, 0, 0.2348], ["O", "4i", 0.2706, 0, 0.1617], ["O", "8j", 0.0267, 0.2681, 0.271]], "relaxed_in": "r²SCAN+U (U = 2.4 eV on Ni)", "starting_structure": "a calculated one from the Open Quantum Materials Database"}, "values": {"gap_slope_with_pressure_meV_per_GPa": 37.9, "gap_slope_with_log_volume_eV": -4.08, "least_direct_gap_slope_with_log_volume_eV": null, "log_moment_slope_with_log_volume": 0.0, "hydrostatic_bulk_modulus_GPa": 108}, "ground_state": {"method": "r²SCAN+U", "program": "dft", "energy_above_hull_meV_per_atom": 1, "band_gap_eV": 4.11, "magnetic_order": "antiferromagnetic"}, "notes_on_the_results": {"notes": ["With 2% less and more volume (steps of 0.02 in ln V), and the shape and atoms relaxed, in the same magnetic order, the pressure changes by +2.27 and −2.04 GPa, which is a bulk modulus of 108 GPa. Each 1% of volume changes a by 0.27%, b by 0.17% and c by 0.53%, and the angles too.", "The r²SCAN+U gap changes by +79 meV when squeezed and by −84 meV when stretched, so dE/d ln V is −4.08 eV and dE/dP is 37.9 meV per GPa.", "The least direct gap changes by +67 meV when squeezed and by −84 meV when stretched. Those make no single slope. The squeezed side alone gives a dE/d ln V of −3.35 eV and the stretched side −4.20, and neither counts as a result.", "The integral of the spin density's size, which is 0.18 μB per atom, changes by −0.01% when squeezed and by 0.00% when stretched, so d ln m/d ln V is 0.00."]}, "run_times": {"this_property": ["r²SCAN+U relaxation in a fixed cell, 9 runs (22 atoms, 160 k-points, spin-polarised): from 28 s (2 steps) to 62 s (5 steps) on 16 vCPUs (AMD EPYC), summing to 6.9 min.", "r²SCAN+U single point with band energies, 3 runs (22 atoms, 160 k-points, bands at 83 k-points, spin-polarised): 27 to 33 s each on 16 vCPUs (AMD EPYC), summing to 89 s.", "Together these used 2.2 vCPU-hours."]}}